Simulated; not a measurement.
{"material": "amorphous SiO₂/largely crystalline HfO₂ with an oxide layer of Mo, at 3.6×10¹⁴ cations/cm²", "family": "thinner and thicker dipole layers between amorphous silica and largely crystalline hafnia", "design": {"dopant": "Mo", "codopant": null, "share": 50, "cations": 4}, "added_cations_1e14_per_cm2": {"Mo": 3.63}, "method": "Learned potentials made this structure. NEP89 quenched the two films, and PET-MAD relaxed them, and then, with every mass set to 25 u, melted the middle of the stack at 5000 K, held it at 3200 K for 4.5 ps, cooled it to 1400 K in 9 ps and then to 100 K, and relaxed it. r²SCAN at 500 eV (PAW, Γ point, dipole correction) then relaxed it for up to 12 steps, towards 0.12 eV/Å. Atoms tagged 0 stayed where the potentials put them, and those tagged 2 moved as one body. The undoped stacks' and crystalline oxides' values were calculated beforehand in the DFT code, with the same PAW files. A threshold shift is the vacuum step of a blank, which is the same stack with a layer of HfO₂, less this stack's. The blank's layer has as many cations as this one. What HSE06 adds to the blank is taken from a blank with eight. No cell was tested for whether bonds still join the silica to the hafnia.", "check_against_measurements": "At this dose the method failed its check. With La, Al and Y, mean shifts from the blank were 0.165 V off, where predicting no shift gives 0.166, though the three came out in the measured order. From the stack with no layer, which wasn't the check's zero, they were 0.05 V off. The measured values were interpolated or scaled from other doses, and the other elements and quantities are unchecked at this one. No measured shift was compared for Mo.", "limits": "There is no silicon channel, gate metal or fixed charge, and the layer was put at the interface by hand. The potentials have no explicit long-range electrostatics. PET-MAD's energies favour large dipoles more than r²SCAN's do, so it probably exaggerates differences between layers. The slab's free faces can set its gap. The melt's height is fixed by an assumed volume for each oxide, which the added thickness mostly repeats.", "note": "This is one small glass. Its step scatters from glass to glass by 0.6 to 1.2 V, depending on the layer, so only the mean of many is a prediction. A state's shares are as the DFT code divides it among the atoms, and another division would give other shares.", "zero_of_the_shifts": "The blank only adds HfO₂ to HfO₂, which should shift nothing, yet its vacuum step lies 0.21 ± 0.05 V from that of the stack with no layer, for an unknown cause. So the zero of these shifts is unsure by about that much, and those from the blank were mostly more negative than the measured ones. This layer's mean shift is negative from the blank and positive from the stack with no layer, so the calculation doesn't show which way it moves a threshold.", "r2SCAN": {"vacuum_step_hafnia_less_silica_eV": -0.544, "slab_gap_eV": 2.125, "highest_filled_state_shares": {"O": 0.95, "Si": 0.0, "Hf": 0.05, "Mo": 0.0}, "lowest_empty_state_shares": {"O": 0.36, "Si": 0.01, "Hf": 0.01, "Mo": 0.62}, "threshold_shift_V": -1.447, "largest_force_left_eV_per_angstrom": 0.207, "dopants": {"Mo": {"effective_coordination_number": 3.87, "oxygen_bond_angstrom": 1.783, "share_of_its_oxygens_on_Si": 0.29, "share_of_its_oxygens_on_Hf": 0.47}}, "Si_O_Si_bridges": 44, "oxygens_on_one_Si": 8, "O_O_bonds": 0}, "structure_from_the_learned_potentials": {"cell_angstrom": [10.5, 10.5, 29.0], "elements": "O O O Si O O O Si Si Si O O O O Si O O O O O O O O O O Si Si O O O Si Si O Si O O Si O O O Si Si Si O Si O O Si O O O O O O O O Si O Si O O Si Si O Si O Si Si O Si O O O Hf O O Hf O O Hf O O O Hf O O Hf Hf Hf O O Hf Hf O O O Hf Hf O O O O O O O Hf O Hf Hf Hf O O O O O O O Hf O O Hf O O Hf O Hf O O O Hf Hf O Hf O O O O O O O O Hf Hf O O O Mo O O O O O O O O O Mo Mo O Mo", "tags": "1001110110101101100000101001101011100010000010100111001000101100001101112212211111121222211122112122221221111212122211112211211111112121122221211111111111111111", "positions_angstrom": [[7.318, 10.071, 11.949], [8.244, 7.063, 5.329], [1.873, 1.411, 7.148], [4.731, 3.474, 14.573], [1.879, 5.171, 12.525], [2.332, 6.353, 10.339], [1.326, 9.439, 7.417], [7.771, 5.824, 11.31], [9.656, 2.524, 9.747], [7.905, 9.722, 8.624], [3.234, 2.614, 14.844], [9.821, 8.393, 6.607], [9.366, 6.13, 11.591], [0.841, 2.628, 13.348], [4.308, 3.884, 6.537], [2.02, 0.823, 11.819], [5.686, 3.101, 10.415], [9.495, 9.501, 8.954], [7.973, 9.884, 5.414], [5.726, 4.216, 5.814], [7.394, 2.097, 5.681], [3.8, 10.243, 7.642], [9.77, 0.738, 12.432], [7.485, 3.846, 7.73], [7.556, 5.902, 9.677], [7.238, 3.66, 6.118], [0.405, 1.994, 6.897], [0.36, 2.523, 10.818], [9.822, 8.339, 17.432], [1.698, 5.361, 7.884], [5.329, 7.191, 12.398], [2.68, 9.256, 8.265], [3.263, 3.958, 10.57], [3.091, 10.186, 11.338], [8.537, 1.466, 10.295], [7.784, 0.582, 7.744], [1.443, 4.853, 6.354], [3.001, 4.612, 5.843], [4.252, 4.993, 14.71], [8.394, 4.509, 5.339], [8.338, 4.94, 8.588], [3.43, 1.327, 7.538], [1.965, 6.646, 8.823], [0.536, 7.417, 8.88], [5.969, 9.759, 11.053], [4.382, 4.26, 8.141], [9.231, 4.068, 9.618], [0.031, 8.687, 8.01], [7.431, 8.528, 7.586], [2.566, 9.639, 9.88], [4.656, 0.244, 11.231], [6.915, 6.802, 12.258], [0.649, 3.451, 6.261], [0.347, 5.81, 5.55], [6.661, 9.814, 9.61], [4.195, 2.248, 6.45], [9.213, 5.822, 5.865], [9.158, 5.789, 7.492], [6.327, 3.173, 11.926], [9.852, 1.128, 6.017], [4.439, 5.92, 11.868], [0.64, 1.583, 12.096], [8.248, 0.815, 6.19], [3.086, 7.684, 8.204], [8.273, 8.459, 6.17], [10.147, 2.132, 8.293], [3.032, 5.338, 11.37], [4.333, 3.331, 9.526], [3.798, 1.894, 9.01], [8.256, 0.899, 11.822], [0.431, 7.504, 13.52], [7.384, 4.377, 11.876], [9.275, 1.035, 21.395], [5.351, 9.872, 22.096], [6.888, 4.152, 18.534], [4.077, 2.729, 23.294], [5.55, 6.193, 21.783], [8.791, 2.147, 18.842], [9.689, 7.942, 21.091], [2.09, 4.395, 19.469], [5.072, 6.298, 19.72], [8.313, 6.02, 18.066], [8.527, 9.608, 19.642], [2.971, 7.755, 23.04], [0.283, 3.896, 18.38], [1.183, 4.405, 21.6], [5.444, 2.659, 21.753], [7.905, 0.993, 22.932], [0.513, 6.402, 21.583], [10.032, 4.988, 14.123], [5.511, 2.168, 19.631], [7.39, 0.691, 19.481], [2.731, 4.408, 22.903], [3.532, 9.71, 23.488], [9.056, 3.779, 21.076], [7.449, 6.975, 20.615], [0.112, 2.604, 21.86], [3.451, 1.209, 19.171], [6.15, 8.141, 22.585], [6.999, 5.98, 23.281], [3.937, 4.312, 21.258], [6.465, 4.378, 21.376], [5.702, 9.843, 19.663], [8.865, 9.514, 22.894], [1.276, 8.35, 22.13], [3.512, 6.054, 16.24], [4.574, 7.546, 17.487], [5.262, 9.57, 17.651], [8.885, 4.308, 19.096], [8.126, 7.614, 22.455], [8.277, 9.399, 15.173], [9.273, 2.662, 23.413], [3.455, 3.232, 18.468], [1.6, 2.738, 23.466], [1.701, 6.164, 23.344], [1.255, 0.746, 21.925], [1.524, 2.36, 19.944], [8.975, 7.541, 19.212], [1.987, 0.908, 17.721], [5.088, 5.075, 17.097], [10.362, 9.843, 21.332], [4.004, 7.782, 21.382], [2.592, 7.723, 15.493], [5.373, 3.098, 17.711], [6.288, 0.05, 23.671], [6.263, 6.23, 18.174], [0.427, 10.474, 19.446], [4.66, 1.045, 17.597], [2.625, 5.806, 18.036], [3.283, 7.429, 19.325], [0.276, 1.856, 18.273], [2.282, 6.15, 20.507], [8.037, 4.306, 22.779], [7.125, 8.254, 17.634], [6.568, 0.931, 21.367], [3.301, 9.503, 18.658], [10.056, 5.874, 19.832], [6.798, 2.745, 23.262], [9.429, 6.038, 22.791], [3.954, 0.933, 21.418], [4.156, 6.021, 23.302], [1.167, 9.502, 17.898], [2.83, 1.129, 23.064], [5.685, 2.884, 15.704], [0.612, 2.438, 16.159], [7.119, 0.263, 17.451], [0.183, 5.966, 12.893], [9.878, 0.274, 17.034], [4.653, 9.651, 15.59], [1.304, 7.996, 19.082], [4.834, 7.712, 13.817], [3.062, 9.144, 12.589], [5.276, 8.325, 11.234], [2.168, 10.254, 14.818], [5.144, 3.24, 13.028], [1.784, 4.835, 15.526], [1.541, 3.212, 14.938], [3.359, 9.055, 14.51], [7.282, 1.993, 12.481], [8.487, 9.561, 16.821]]}, "structure_after_r2SCAN": {"cell_angstrom": [10.5, 10.5, 29.0], "elements": "O O O Si O O O Si Si Si O O O O Si O O O O O O O O O O Si Si O O O Si Si O Si O O Si O O O Si Si Si O Si O O Si O O O O O O O O Si O Si O O Si Si O Si O Si Si O Si O O O Hf O O Hf O O Hf O O O Hf O O Hf Hf Hf O O Hf Hf O O O Hf Hf O O O O O O O Hf O Hf Hf Hf O O O O O O O Hf O O Hf O O Hf O Hf O O O Hf Hf O Hf O O O O O O O O Hf Hf O O O Mo O O O O O O O O O Mo Mo O Mo", "tags": "1001110110101101100000101001101011100010000010100111001000101100001101112212211111121222211122112122221221111212122211112211211111112121122221211111111111111111", "positions_angstrom": [[7.487, 10.033, 11.947], [8.244, 7.063, 5.329], [1.873, 1.411, 7.148], [4.922, 3.434, 14.297], [2.01, 5.164, 12.53], [2.316, 6.309, 10.331], [1.326, 9.439, 7.417], [7.839, 5.765, 11.355], [9.71, 2.536, 9.75], [7.905, 9.722, 8.624], [3.394, 2.749, 14.63], [9.821, 8.393, 6.607], [9.434, 6.048, 11.711], [0.998, 2.722, 13.242], [4.308, 3.884, 6.537], [2.125, 0.835, 11.786], [5.826, 3.049, 10.234], [9.495, 9.501, 8.954], [7.973, 9.884, 5.414], [5.726, 4.216, 5.814], [7.394, 2.097, 5.681], [3.8, 10.243, 7.642], [9.905, 0.781, 12.422], [7.485, 3.846, 7.73], [7.623, 5.923, 9.721], [7.238, 3.66, 6.118], [0.405, 1.994, 6.897], [0.46, 2.526, 10.755], [10.48, 8.468, 17.044], [1.698, 5.361, 7.884], [5.407, 7.1, 12.534], [2.68, 9.256, 8.265], [3.375, 3.946, 10.57], [3.182, 10.196, 11.32], [8.614, 1.46, 10.297], [7.784, 0.582, 7.744], [1.443, 4.853, 6.354], [3.001, 4.612, 5.843], [4.609, 4.988, 14.368], [8.394, 4.509, 5.339], [8.338, 4.94, 8.588], [3.43, 1.327, 7.538], [1.965, 6.646, 8.823], [0.536, 7.417, 8.88], [6.088, 9.75, 11.131], [4.382, 4.26, 8.141], [9.26, 4.073, 9.601], [0.031, 8.687, 8.01], [7.431, 8.528, 7.586], [2.621, 9.618, 9.888], [4.755, 0.222, 11.21], [6.977, 6.649, 12.396], [0.649, 3.451, 6.261], [0.347, 5.81, 5.55], [6.693, 9.751, 9.645], [4.195, 2.248, 6.45], [9.213, 5.822, 5.865], [9.158, 5.789, 7.492], [6.417, 3.075, 11.767], [9.852, 1.128, 6.017], [4.504, 5.978, 11.768], [0.767, 1.642, 12.074], [8.248, 0.815, 6.19], [3.086, 7.684, 8.204], [8.273, 8.459, 6.17], [10.147, 2.132, 8.293], [3.12, 5.335, 11.326], [4.399, 3.309, 9.494], [3.798, 1.894, 9.01], [8.39, 0.883, 11.829], [0.578, 7.484, 13.521], [7.478, 4.275, 11.793], [9.95, 1.172, 20.996], [6.026, 10.008, 21.696], [7.561, 4.273, 18.068], [4.752, 2.866, 22.894], [6.225, 6.329, 21.384], [9.466, 2.289, 18.473], [10.357, 8.09, 20.689], [2.862, 4.517, 19.135], [5.755, 6.412, 19.299], [8.986, 6.153, 17.655], [9.186, 9.757, 19.23], [3.646, 7.891, 22.64], [1.013, 4.006, 18.192], [1.858, 4.542, 21.201], [6.119, 2.796, 21.354], [8.58, 1.129, 22.532], [1.188, 6.538, 21.184], [10.347, 4.942, 14.248], [6.208, 2.294, 19.224], [8.091, 0.863, 19.096], [3.406, 4.544, 22.503], [4.207, 9.846, 23.089], [9.724, 3.904, 20.682], [8.101, 7.115, 20.227], [0.787, 2.74, 21.46], [4.112, 1.303, 18.792], [6.825, 8.277, 22.185], [7.674, 6.116, 22.881], [4.612, 4.449, 20.858], [7.14, 4.514, 20.977], [6.382, 9.963, 19.277], [9.54, 9.65, 22.494], [1.951, 8.486, 21.731], [4.162, 6.274, 15.843], [5.28, 7.704, 17.069], [5.956, 9.706, 17.322], [9.57, 4.457, 18.707], [8.801, 7.75, 22.055], [8.902, 9.518, 14.818], [9.948, 2.799, 23.013], [4.149, 3.341, 18.061], [2.275, 2.874, 23.066], [2.376, 6.3, 22.945], [1.93, 0.883, 21.525], [2.312, 2.443, 19.607], [9.611, 7.684, 18.82], [2.641, 1.04, 17.32], [5.743, 5.22, 16.613], [11.037, 9.979, 20.932], [4.679, 7.919, 20.982], [2.888, 8.089, 15.752], [6.014, 3.217, 17.308], [6.963, 0.186, 23.271], [6.928, 6.346, 17.741], [1.121, 10.555, 19.053], [5.346, 1.147, 17.222], [3.378, 5.929, 17.69], [3.953, 7.563, 18.938], [0.974, 1.94, 18.018], [2.968, 6.298, 20.142], [8.712, 4.442, 22.379], [7.8, 8.388, 17.266], [7.243, 1.067, 20.967], [3.993, 9.647, 18.301], [10.671, 6.026, 19.459], [7.473, 2.881, 22.862], [10.104, 6.175, 22.391], [4.629, 1.069, 21.018], [4.831, 6.157, 22.903], [1.864, 9.561, 17.414], [3.505, 1.265, 22.664], [6.016, 2.87, 15.287], [0.944, 2.738, 15.994], [7.792, 0.414, 17.075], [0.321, 5.936, 12.935], [10.53, 0.423, 16.65], [4.973, 9.9, 15.177], [1.992, 8.12, 18.674], [4.819, 7.483, 13.991], [3.176, 9.153, 12.586], [5.449, 8.343, 11.499], [2.318, 10.45, 14.83], [5.134, 3.12, 12.723], [2.265, 5.11, 15.338], [1.776, 3.536, 14.74], [3.503, 9.271, 14.478], [7.338, 1.928, 12.438], [9.172, 9.72, 16.462]]}, "run_times": ["melt and quench of 2 cells with the learned potential PET-MAD, 64 runs (160 atoms): 2,015 to 5,347 s each on 4 vCPUs (AMD EPYC, Intel Xeon).", "r²SCAN relaxation, 128 runs (160 atoms): 120 to 696 s each on 16 vCPUs (AMD EPYC, Intel Xeon).", "HSE06 single point, 4 runs (160 atoms): 704 to 788 s each on 16 vCPUs (AMD EPYC, Intel Xeon)."]}